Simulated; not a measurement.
{"formula": "La4Mg3Ir2", "space_group": "P2/m", "property": "electric field gradients and quadrupole couplings", "method": {"name": "r²SCAN", "program": "dft", "known_error": "These runs use's own PAW data, which differ from the ground state's."}, "notes": ["The gradients are for atoms at rest. Vzz is the tensor's principal value of largest size. A coupling is the size of eQVzz/h, for the isotope's tabulated quadrupole moment Q (Stone, IAEA, INDC(NDS)-0833, 2021). A site's number counts its element's sites in the structure's order.", "Spin–orbit coupling is left out, which can move the gradients at and beside Ir. In our tests it moved some heavy elements' by next to nothing, and Bi's in Bi₂Se₃ by over half."], "caution": "Some of these results are doubtful; see the notes after them.", "values": {"sites": {"La1": {"Vzz_1e21_V_per_m2": 9.22, "asymmetry": 0.91, "isotope": "139La", "quadrupole_coupling_size_MHz": 45.9, "highest_NQR_line_MHz": 8.97}, "La2": {"Vzz_1e21_V_per_m2": -4.42, "asymmetry": 0.62, "isotope": "139La", "quadrupole_coupling_size_MHz": 22.0, "highest_NQR_line_MHz": 4.52}, "Mg1": {"Vzz_1e21_V_per_m2": -1.58, "asymmetry": 0.58, "isotope": "25Mg", "quadrupole_coupling_size_MHz": 7.63, "highest_NQR_line_MHz": 2.16}, "Mg2": {"Vzz_1e21_V_per_m2": -1.0, "asymmetry": 0.31, "isotope": "25Mg", "quadrupole_coupling_size_MHz": 4.8, "highest_NQR_line_MHz": 1.41}, "Ir": {"Vzz_1e21_V_per_m2": 26.2, "asymmetry": 0.82, "Vzz_axis": "along b", "isotope": "191Ir", "quadrupole_coupling_size_MHz": 518, "highest_NQR_line_MHz": 287}}}, "structure": {"cell": {"a": 7.806, "b": 3.974, "c": 8.501, "beta": 106.78}, "sites": [["La", "2m", 0.0806, 0, 0.7163], ["La", "2m", 0.3993, 0, 0.171], ["Mg", "1b", 0, 0.5, 0], ["Mg", "2n", 0.3072, 0.5, 0.5169], ["Ir", "2n", 0.3214, 0.5, 0.8735]], "relaxed_in": "r²SCAN", "starting_structure": "a calculated one, made by putting other elements into a structure from the Materials Project or the Crystallography Open Database and relaxing it with the learned potential PET-OMat"}, "ground_state": {"method": "r²SCAN", "program": "dft", "energy_above_hull_meV_per_atom": 35, "magnetic_order": "none"}, "notes_on_the_results": {"notes": ["By Löwdin's projections in the DFT code, Ir's d orbitals hold 8.17 electrons, and dxy + dx²−y² − (dxz + dyz)/2 − dz² is +0.02, with z along the axis of Vzz. These counts move charge from anions to cations, so they compare only between sites with like neighbours, and to about 0.03 electron. A positive imbalance makes Vzz more positive, but uneven p orbitals, which aren't counted, often outweigh it.", "The gradient at Ir is less sure than the known error says.", "At La1, La2, Mg1 and Mg2, a coarser mesh of k-points may change the gradient by up to a quarter, or by 0.04 × 10²¹ V/m² where it is small.", "Where the asymmetry is near 1, Vzz's sign and axis say little."]}, "run_times": {"this_property": ["r²SCAN single point with electric field gradients (9 atoms, 1,560 k-points): 1.7 min on 16 vCPUs (Intel Xeon).", "r²SCAN single point with electric field gradients on a coarser k-mesh as a check (9 atoms, 756 k-points): 1.7 min on 4 vCPUs (Intel Xeon).", "r²SCAN single point (9 atoms, 336 k-points): 15 s on 16 vCPUs (AMD EPYC).", "Together these used 38 vCPU-minutes."]}}